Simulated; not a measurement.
{"formula": "Mg2VO3", "space_group": "Immm", "property": "vacancy", "of": {"defect": "O vacancy", "site": ["O", "2d", 0.5, 0, 0.5], "charge": 0}, "method": {"name": "r²SCAN+U (U = 1 eV on V) supercell, relaxed in a fixed cell", "program": "dft", "known_error": ""}, "notes": ["It is in an antiferromagnetic supercell of 96 atoms that repeats every 10.4 Å.", "With a U, the energy of elemental O has a shift that is fitted to measured formation enthalpies.", "In the compound the chemical potential of O is at most its element's, and wherever it is lower, the vacancy costs less by as much.", "Only the neutral defect was calculated, though in a crystal with a gap a charged one may cost less.", "An element's sites are numbered in the order in which the structure lists them.", "The remaining notes are on the crystal's structure and ground state.", "In our tests on oxides, the gap in r²SCAN with a U missed measured ones by 0.5 eV on average, and was about as often too wide as too narrow.", "r²SCAN+U can choose the wrong magnetic order, or give one to a crystal that really has none."], "caution": "Some of these results are doubtful; see the notes after them.", "values": {"formation_energy_with_its_atom_put_in_its_element_eV": 6.68, "element_as": "O₂'s fitted energy", "change_of_net_moment_muB": 0.0}, "structure": {"cell": {"a": 2.973, "b": 4.262, "c": 9.061}, "sites": [["Mg", "4i", 0, 0, 0.3336], ["V", "2a", 0, 0, 0], ["O", "2d", 0.5, 0, 0.5], ["O", "4j", 0.5, 0, 0.1734]], "relaxed_in": "r²SCAN+U (U = 1 eV on V)", "starting_structure": "a calculated one from the Open Quantum Materials Database"}, "ground_state": {"method": "r²SCAN+U", "program": "dft", "energy_above_hull_meV_per_atom": 5, "magnetic_order": "antiferromagnetic"}, "notes_on_the_results": {"notes": ["Of the sites that DFT relaxed, the cheapest is O1.", "Relaxing moves the nearest atoms: 4 Mg by 0.03 Å outwards; 2 V by 0.11 Å inwards.", "The crystal's gap in r²SCAN+U is 2.56 eV, and the vacancy leaves no level deep in it, and no free electrons or holes. Its filled levels lie in the valence band or near it, so any electrons that it frees lie that low, which doesn't rule out a deep donor.", "Taken as a simple anion's, the vacancy frees two electrons. A U can hold them on single atoms, so relaxations were started with them on chosen atoms, and with none chosen. In the lowest, no single atom with a U takes up much of them. Every start ended in that state. Other placements may be lower.", "A learned potential (PET-OMat) gave DFT its first guesses, and found no other low minimum by pushing the atoms around this vacancy. Also relaxed: O2, 0.03 eV higher (its largest move is V's 0.09 Å).", "The remaining notes are on the crystal's structure and ground state.", "The lowest calculated mixture of competing phases rests on the fitted energy of V, with which that metal's compounds are usually off by 0.1 eV for each of its atoms, and seldom by over 0.3. Alloys and other metal-rich compounds of V are left out in r²SCAN+U, and one of them might lower the mixture."]}, "run_times": {"this_property": ["The learned potential PET-OMat, relaxations of a supercell with a vacancy (95 atoms, 2 defect positions): 42 s on 16 vCPUs (AMD EPYC).", "r²SCAN+U relaxation in a fixed cell, 7 runs (6 k-points, spin-polarised): from 41 s (95 atoms, 4 steps) to 1.7 min (95 atoms, 5 steps) on 16 vCPUs (AMD EPYC), summing to 7.5 min.", "r²SCAN+U single point (12 atoms, 48 k-points, spin-polarised): 8 s on 4 vCPUs (AMD EPYC).", "r²SCAN+U single point, 3 runs (spin-polarised): from 7 s (12 atoms, 6×6×6 k-mesh) to 2.1 min (95 atoms, 3×3×3 k-mesh) on 16 vCPUs (AMD EPYC), summing to 4.1 min.", "Together these used 3.3 vCPU-hours.", "Its runs, timed or not, include those on the perfect crystal, but not any shared ones behind its element's energy."]}}